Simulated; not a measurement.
{"material": "amorphous Al₆₀Mg₃₃Si₇ oxide", "nominal_atomic_percent": {"Al": 25.32, "Mg": 13.92, "O": 57.81, "Si": 2.95}, "how_its_cells_were_made": "The learned potential PET-MAD-S 1.6 cooled 6 melts of about 101 atoms (starting temperature 3000 to 3600 K) at 65 to 79 K/ps, with its pressure corrected to DFT's, to 45% of their starting temperature, and then to 300 K in a few ps. VASP, in r²SCAN+rVV10 without spin, then relaxed each glass's atoms and volume at 0 K. Springs kept the hot anions from pairing. So fast a quench leaves more disorder than a real glass has, and the composition may really crystallise or unmix.", "cells": 6, "density": {"method": "The volume that VASP's r²SCAN+rVV10 gave after the learned potential's quench.", "known_error": "It was 4% from the measured density (root mean square) in 45 oxide glasses and dense films.", "g_per_cm3": 3.05}, "thermal_conductivity": {"method": "Calculated by the harmonic theory of Allen and Feldman, in r²SCAN+rVV10 without spin, by our plane-wave PAW DFT code. That relaxed each cell's atoms again at its volume, to 0.003 eV/Å, and found its force constants by perturbation theory, at 500 eV and Γ. They were interpolated to 4×4×4 wavevectors, with the long-ranged forces of the Born charges. A mode's diffusivity sums its couplings to the others by the heat flux, and we gave that sum's delta function a Gaussian's standard deviation of 1.4 to 1.5 meV, which is four spacings of the lower half of the modes. The modes have Bose–Einstein statistics, and the structure is frozen at every temperature. Anharmonicity, the long free paths of sound waves, any electrons' heat and a film's interfaces are left out.", "known_error": "It usually reads low, and it failed its check on films. For about 55 bulk oxide glasses at room temperature, it gave a median 0.8 of the measured value, and 0.65 to 1.1 for eight in ten. About a quarter of those were measured as diffusivities, which we multiplied by our own heat capacities. For 19 oxide and nitride films the median was 0.8 too, but that range was 0.5 to 1.6, and it predicted the changes between one laboratory's films no better than assuming none. In–Zn and In–Ga–Zn oxides read 0.45 to 0.75, and no oxide of Hf or Zr could be checked. Other temperatures are nearly unchecked, and the cold values can be much lower still, as Si₃N₄'s was at 100 K.", "numerical_tests": "In tests on three to fourteen oxide cells each, other k-points, a higher cutoff or HSE06 moved the value at 300 K by under 2%. Twice the atoms moved Al₂O₃'s by 2%, and SiO₂'s by −1 ± 8%. VASP's force constants, with our own sum, agreed within 3% in two cells.", "cautions": ["Some of these results are doubtful; see the notes after them."], "at_300_k_w_per_m_k": 1.43, "its_standard_error_over_the_cells": 0.02, "by_cell_at_300_k_w_per_m_k": {"1": 1.53, "2": 1.37, "3": 1.38, "4": 1.45, "5": 1.44, "6": 1.4}, "thermal_diffusivity_at_300_k_mm2_per_s": 0.576, "by_temperature_w_per_m_k": {"100 K": 0.579, "150 K": 0.901, "200 K": 1.14, "250 K": 1.31, "300 K": 1.43, "400 K": 1.58, "500 K": 1.67, "600 K": 1.72}, "notes_on_the_results": {"cautions": ["In cell 6, halving or doubling the Gaussian changes the value at 100 K by 10%."]}}, "minimum_thermal_conductivity": {"method": "Cahill and Pohl's formula, for comparison, with the speeds of sound from Voigt's averages of VASP's r²SCAN+rVV10 elastic constants. For those a learned potential proposed how the ions follow a strain.", "known_error": "For about 75 oxides and nitrides, the value at 300 K was a median 1.0 times the measured one, and 0.7 to 1.6 for eight in ten. Such cells' Young's moduli average about a fifth under the measured ones, so the speeds are probably a tenth low.", "longitudinal_and_transverse_speeds_km_per_s": [7.45, 4.18], "at_300_k_w_per_m_k": 1.4, "at_high_temperature_w_per_m_k": 1.8}, "thermodynamics": {"method": "Our harmonic sums over the same r²SCAN+rVV10 modes of our DFT code, at constant volume.", "known_error": "They weren't checked against measurements. They leave out anharmonicity, expansion, the glass transition and the configurational entropy.", "heat_capacity_j_per_g_k": {"100 K": 0.246, "150 K": 0.429, "200 K": 0.586, "250 K": 0.714, "300 K": 0.814, "400 K": 0.95, "500 K": 1.03, "600 K": 1.09}, "vibrational_entropy_at_300_k_j_per_k_and_mole_of_atoms": 14.1, "zero_point_energy_mev_per_atom": 87.4}, "vibrations": {"method": "Our sums over the same harmonic r²SCAN+rVV10 modes and Allen–Feldman diffusivities of our DFT code, with the cells pooled. A participation ratio is 1 where all atoms share a mode's energy equally.", "known_error": "They weren't checked against measurements. In four cells of various glasses, VASP's wavenumbers agreed within about 5 cm⁻¹ (root mean square). So small a cell describes the lowest band poorly, and overstates a localised mode's participation ratio.", "columns": ["per cent of the modes", "their mean diffusivity in mm²/s", "per cent of the conductivity at 300 K", "their mean participation ratio at Γ", "per cent of the infrared intensity at Γ, by the Born charges of every cell"], "by_wavenumber_per_cm": {"0 to 100": [2.7, 1.28, 9.1, 0.34, 0.6], "100 to 200": [11.8, 0.765, 22.5, 0.48, 3.1], "200 to 300": [15.4, 0.685, 24.5, 0.48, 5.5], "300 to 400": [15.0, 0.599, 18.7, 0.5, 9.6], "400 to 500": [13.1, 0.499, 11.8, 0.48, 13.0], "500 to 600": [11.7, 0.355, 6.3, 0.41, 14.7], "600 to 700": [10.0, 0.274, 3.4, 0.33, 16.3], "700 to 800": [7.7, 0.239, 1.8, 0.24, 15.2], "800 to 900": [7.2, 0.208, 1.1, 0.17, 12.8], "900 to 1000": [4.2, 0.21, 0.5, 0.11, 6.7], "1000 to 1100": [1.3, 0.126, 0.1, 0.05, 2.5]}}, "dielectric_response": {"method": "Perturbation theory in r²SCAN+rVV10 by our DFT code, on a shifted 2×2×2 mesh, with the ions' part from the harmonic modes at Γ. One soft mode can dominate that part in a cell, so these are medians over every cell.", "known_error": "These weren't themselves checked against measurements. In 356 oxide cells both constants were a median 2% above those of a method in VASP, whose static constant erred by about 25% against measured oxides. That one was 1.6 to 1.8 times too high for five of nine films with much La or Zr, and only 0.4 to 0.6 of the four highest measured constants, those of Nb₂O₅, SrTa₂O₆, LaLuO₃ and a bismuth borate.", "electronic_dielectric_constant": 2.77, "static_dielectric_constant": 8.85, "mean_born_charges_e": {"Al": 2.67, "Mg": 2.02, "O": -1.81, "Si": 3.07}}, "run_times": ["r²SCAN+rVV10 relaxation, perturbation theory with a field and Allen–Feldman sums in our DFT code, 6 runs (97 to 102 atoms): 315 to 425 s each on 16 vCPUs (AMD EPYC)."]}